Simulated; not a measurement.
{"property": "capture of carriers at a defect's level", "host": "bixbyite In₂O₃", "formula": "In2O3", "space_group": "Ia-3", "defect": "Ag on a site of In", "symbol": "Ag_In", "level": "(+2/+1)", "lies_on": "site 1 of In's 2 kinds (6 O at a mean 2.18 Å in the crystal)", "series": ["Capture at the levels of Ag_In in bixbyite In₂O₃", "Capture at the (+2/+1) level of Ag_In in bixbyite In₂O₃, alone and with a neighbouring defect", "Capture at the (+2/+1) level of defects on a site of In in bixbyite In₂O₃", "Capture at the (+2/+1) level of Ag on a cation's site, in several hosts"], "method": "Every value is calculated by DFT, and not measured, in our plane-wave PAW DFT code. Each is under its method's name: the screened hybrid HSE06; DD-r²SCAN, which is r²SCAN with a share of 1/ε∞ = 0.232 of unscreened exact exchange; the middle-range hybrid HISS; or plain r²SCAN, whose gap is too narrow. The cell has 160 sites, on r²SCAN's lattice, with one mean-value k-point and smooth cutoffs centred on 510 eV (HSE06 and HISS) and 540 eV (DD-r²SCAN and r²SCAN). Each charge's start came from a search of many sites, shapes and spins in r²SCAN and HSE06. HSE06 relaxed those starts. To find two states that a downhill path joins, one charge's structure is then given the other charge and relaxed. Each method relaxed both states at those spins, and followed each along the line through the minima, with closed shells kept unpolarised. Lower electronic states were searched for at both minima's structures, and not at the other points. The points take a looser SCF tolerance than the default, which moved a test's energy by under 0.2 meV. Where the carrier leaves its orbital on the defect, the difference of the two curves is extended as a straight line. Levels have Kumagai and Oba's correction (Phys. Rev. B 89, 195205), and count from that method's own band edges. The ions beyond the cell are added, as a second vibration that a point charge displaces, to the relaxation energies, Huang–Rhys factors, light, barriers and cross-sections. Cross-sections follow Alkauskas, Yan and Van de Walle (Phys. Rev. B 90, 075202), on each method's anharmonic curves. All take HSE06's electron–phonon coupling with the bands within 26 meV of the edge, uncorrected for the cell's charge, and a point charge's Sommerfeld factor at HSE06's harmonic mean mass. That analysis is by our own code. There is no spin–orbit coupling, dispersion term, vibrational entropy or narrowing of the gap by vibrations.", "lab_check": {"result": "This kind missed most of the marks that were set before it was compared with measurements. Only its levels passed. The figures are HSE06's, mostly for Si, Ge and GaN, and no gate oxide or silicon nitride was checked.", "levels": "Passed in HSE06 and DD-r²SCAN, and missed in the other two. 55 of 57 were found, and missed by 0.13 eV on average (10% of the gap), and by up to 0.67. DD-r²SCAN's missed by 0.13, HISS's by 0.18 and r²SCAN's by 0.28. Differences within a host missed by 0.14 eV, which is 90% of their mean size, though those over 0.2 eV had the right sign in 93% of pairs. The only three in oxides (Ga₂O₃ and ZnO) were all about 0.4 eV too shallow (34 to 71% of their depth). HSE06's gaps of GaN and AlN are 8% too narrow, and the other hybrids' 5 to 16% too wide. Oxides' gaps may be further off.", "relaxation_energies": "Missed. 20 were too large by 0.17 eV on average (53% of the measured mean), as an offset and not a factor, and the other hybrids' were larger still. In GaN about 0.07 eV of that comes from how the measured ones are defined. Changes within a host were good to 28%, and those over 0.1 eV had the right sign in 96% of pairs. Ten phonon energies were 37% too low, largely as they leave out the ions beyond the cell.", "light": "Missed. All 16 energies were too low, by 0.45 eV on average (17%; DD-r²SCAN's missed by 12% and HISS's by 11%) and by up to 1.3 in ZnO, though changes over 0.2 eV within a host all had the right sign. Ten widths in GaN were within 11% on average, but their order was unreliable.", "cross_sections": "Missed badly. 30 of 44 got a value. The 16 that release under three times their relaxation energy were off by a median factor of 10, and by up to 10⁵. The other 14 were off by a median factor of about 6,000, and by up to 10¹⁰ or more, nearly all too low, as were all 7 at attractive centres.", "barriers": "Missed. The cross-sections' own had a value for only 11, which missed by 0.02 eV on average, or as much as their size. Of the 16 classical barriers on the curves, 8 were under 0.1 eV, and the rest were 0.12 to 2.3 eV. So a high barrier or a small cross-section here doesn't show that the real capture is slow."}, "known_error": "A random sample, of 69 levels of 25 defects, was repeated in HSE06 in a cell about twice as large, at one k-point. In gaps over 2 eV the levels moved by 0.3% of the gap on average, the relaxation energies by 1.5% of their mean and the barriers by 5% of theirs. In narrower gaps those were 1.3%, 7% and 27%, the last mostly in a few cases. Cross-sections typically moved under twofold, but at worst by over 10⁵ (in Ge). By the later, fuller set of those repeats, about one in nine distances between the minima, and one in seven Huang–Rhys factors, moved by 10% or more. Searching 26 crossings in all coordinates changed their barriers by about 20% of their mean, and lowered 5 by over 0.1 eV. In a small cell, VASP's HSE06 repeated 172 sums of the two relaxation energies to 0.3% of their mean in the wider gaps, and to 0.5% in the narrower. In one more it ended in another electronic state, and was 55% higher. A barrier that rests on an extended curve is rough. Searching 47 defects again, with three times the random moves, found a state that was over 0.1 eV lower at 5 of their 154 stable charges (3%), all in oxides.", "definitions": "Q is the mass-weighted distance along the straight line from the higher charge's minimum (x = 0) to the lower's (x = 1). A charge's relaxation energy is its energy at the other's structure above its own minimum. Its phonon energy is from the cell's curvature along Q about that minimum, and its Huang–Rhys factor counts the phonons in its relaxation. A barrier on the curves is the least classical energy at which the two states meet, with the carrier at its band's edge. Tunnelling or a crossing off the line can make a real activation energy far lower, and a repulsive centre's field adds to it. Marcus's is (released − λ)²/4λ, for the mean relaxation energy λ, where the two are within twofold. A capture is inverted if it releases more than the final charge's relaxation energy. Light's energies are vertical ones, between the level and that band's edge. They're given where they lie in the gap and both charges keep the carrier on the defect, and don't show that it glows. A width is at half height, for a Gaussian. It takes one vibration along the line for all those in the cell, and so is narrower than they would give wherever soft and stiff ones both take part. A cross-section is for direct capture by many phonons alone, into one final structure, and is the coefficient over √(3kT/m), with the density-of-states mass. It leaves out capture through excited or hydrogen-like states, other vibrations, Auger capture and light, so a real one can be far larger. The carrier is taken to be in its band, though many oxides trap holes by themselves. A host's atom between the sites, with an empty site beside it, has sometimes just swung aside by about 1 Å, with its bonds whole. A small v is a vacancy.", "notes_with_values_in_HSE06_unless_they_name_another_method": ["In this host HSE06 traps a hole with no defect, about 0.12 eV from its band's edge. So a defect binds one only by as much as its level is deeper than that.", "Some of these results are doubtful; see the notes after them."], "band_gap_eV": {"HSE06": 2.6, "DD-r²SCAN": 3.52, "HISS": 3.55, "r²SCAN": 1.67}, "level_above_valence_band_eV": {"HSE06": 0.49, "DD-r²SCAN": 0.82, "HISS": 0.72, "r²SCAN": 0.07}, "distance_between_the_minima_u½Å": {"HSE06": 1.97, "DD-r²SCAN": 1.99, "HISS": 2.07, "r²SCAN": 1.77}, "longest_move_of_an_atom_Å": {"HSE06": 0.23, "DD-r²SCAN": 0.23, "HISS": 0.24, "r²SCAN": 0.2}, "part_of_each_relaxation_energy_from_ions_beyond_the_cell_eV": 0.22, "states": [{"charge": 2, "net_spin_μB": 0, "structure_in_HSE06": "One Ag lies on a 6-fold site of In, with 6 O at 2.02 Å.", "relaxation_energy_eV": {"HSE06": 0.86, "DD-r²SCAN": 0.92, "HISS": 1.03, "r²SCAN": 0.6}, "phonon_energy_meV": {"HSE06": 43, "DD-r²SCAN": 44, "HISS": 46, "r²SCAN": 38}, "Huang_Rhys_factor": {"HSE06": 18.0, "DD-r²SCAN": 19.0, "HISS": 21.0, "r²SCAN": 13.0}}, {"charge": 1, "net_spin_μB": 1, "structure_in_HSE06": "One Ag lies on a 6-fold site of In, with 6 O at 2.04 to 2.24 Å.", "relaxation_energy_eV": {"HSE06": 0.98, "DD-r²SCAN": 1.02, "HISS": 1.12, "r²SCAN": 0.76}, "phonon_energy_meV": {"HSE06": 37, "DD-r²SCAN": 38, "HISS": 38, "r²SCAN": 35}, "Huang_Rhys_factor": {"HSE06": 24.0, "DD-r²SCAN": 24.0, "HISS": 27.0, "r²SCAN": 18.0}}], "electron_capture": {"reaction": "Ag_In(+2) + e⁻ → Ag_In(+1)", "centre": "attractive", "energy_released_eV": {"HSE06": 2.11, "DD-r²SCAN": 2.7, "HISS": 2.83, "r²SCAN": 1.6}, "barrier_rests_on_an_extended_curve_in": "HSE06, DD-r²SCAN, HISS and r²SCAN", "Marcus's_barrier_eV": {"HSE06": 0.39, "DD-r²SCAN": 0.77, "HISS": 0.71, "r²SCAN": 0.31}, "emitted_light_eV": {"HSE06": 1.14, "DD-r²SCAN": 1.68, "HISS": 1.7, "r²SCAN": 0.84}, "its_width_at_0_K_eV": {"HSE06": 0.47, "DD-r²SCAN": 0.48, "HISS": 0.5}, "doubts_on_the_cross_section": "With the coupling at Ag_In(+2) instead, HSE06 gives 1.7e-19 cm². An attractive centre often captures much faster through its hydrogen-like states.", "direct_multiphonon_cross_section_at_300_K_cm²": {"HSE06": 2.9e-18, "DD-r²SCAN": 4e-22, "HISS": 6.2e-22, "r²SCAN": 8.7e-17}, "its_range_among_the_hybrids_in_decades": 3.9, "in_HSE06": {"coupling_eV_per_u½Å": 0.021, "coupling_taken_at": "Ag_In(+1)", "Sommerfeld_factor_at_300_K": 14.0, "coefficient_at_300_K_cm³_per_s": 7.2e-11, "cross_section_cm²": {"150 K": 1.5e-18, "450 K": 8.4e-18}, "its_activation_energy_near_300_K_eV": 0.06}}, "hole_capture": {"reaction": "Ag_In(+1) + h⁺ → Ag_In(+2)", "centre": "repulsive", "energy_released_eV": {"HSE06": 0.49, "DD-r²SCAN": 0.82, "HISS": 0.72, "r²SCAN": 0.07}, "barrier_on_the_curves_eV": {"HSE06": 0.05, "DD-r²SCAN": 0.0, "HISS": 0.03}, "Marcus's_barrier_eV": {"HSE06": 0.05, "DD-r²SCAN": 0.01, "HISS": 0.03, "r²SCAN": 0.14}, "absorbed_light_that_frees_the_carrier_eV": {"HSE06": 1.47, "DD-r²SCAN": 1.84, "HISS": 1.84, "r²SCAN": 0.83}, "doubts_on_the_cross_section": "The coupling is that of one of several orbitals of nearly the same energy, so the carrier's own may differ. A point charge overstates the repulsion of so heavy or weakly screened a carrier.", "direct_multiphonon_cross_section_at_300_K_cm²": {"HSE06": 6.9e-22, "DD-r²SCAN": 4e-21, "HISS": 1.5e-21, "r²SCAN": 1.3e-23}, "its_range_among_the_hybrids_in_decades": 0.8, "in_HSE06": {"coupling_eV_per_u½Å": 0.0074, "coupling_taken_at": "Ag_In(+2)", "Sommerfeld_factor_at_300_K": 3.1e-06, "coefficient_at_300_K_cm³_per_s": 3.6e-15, "cross_section_cm²": {"150 K": 1.1e-23, "450 K": 5e-21}, "its_activation_energy_near_300_K_eV": 0.14}}, "agreement_between_methods": {"the_level_lies": {"in the gap's lower half": "HSE06, DD-r²SCAN, HISS and r²SCAN"}, "the_lower_barrier_on_the_curves_is": {"the hole's": "HSE06, DD-r²SCAN, HISS and r²SCAN"}, "the_electron's_capture_is": {"inverted": "HSE06, DD-r²SCAN, HISS and r²SCAN"}, "the_hole's_capture_is": {"not inverted": "HSE06, DD-r²SCAN, HISS and r²SCAN"}, "range_of_λ_among_the_hybrids_as_percent_of_its_mean": 16}, "atoms_in_HSE06": {"orbital_that_takes_the_carrier": "By Löwdin's projections at x = 0.5 and one k-point, which can make like atoms differ, it has 25% on Ag1 (mostly d), 21% on O1 (mostly p) and 21% on O2 (mostly p), and 1% on the half of the atoms that is furthest from the defect.", "bonds_and_near_distances_that_change_most_Å_from_+2_to_+1": ["O2–Ag1 2.019 → 2.240", "O1–Ag1 2.019 → 2.239", "In1–O2 2.297 → 2.188", "In2–O1 2.297 → 2.188", "In3–O2 2.238 → 2.139", "In4–O1 2.238 → 2.139"], "columns": "atom | place at x = 0, in Å from the defect's middle | move to x = 1, in Å | moments at x = 0 and 1, in μB | Bader charges likewise", "nearest_atoms": ["Ag1 | 0.00 0.00 0.00 | 0.00 0.00 0.00 | 0.00 0.29 | 1.56 1.40", "O1 | 1.30 1.28 -0.86 | 0.15 0.10 -0.14 | 0.00 0.25 | -1.07 -1.17", "O2 | -1.30 -1.28 0.86 | -0.15 -0.10 0.14 | 0.00 0.25 | -1.07 -1.17", "O3 | -1.28 0.86 -1.30 | 0.02 0.03 -0.03 | 0.00 0.03 | -1.08 -1.12", "O4 | 1.28 -0.86 1.30 | -0.02 -0.03 0.03 | 0.00 0.03 | -1.07 -1.12", "O5 | -0.86 1.30 1.28 | -0.02 0.00 0.01 | 0.00 0.04 | -1.08 -1.12", "O6 | 0.86 -1.30 -1.28 | 0.02 0.00 -0.01 | 0.00 0.04 | -1.08 -1.12", "In1 | -2.20 -0.01 2.56 | 0.00 -0.02 0.00 | 0.00 0.00 | 1.97 1.98", "In2 | 2.20 0.01 -2.56 | 0.00 0.02 0.00 | 0.00 0.00 | 1.97 1.98", "In3 | -2.54 -2.90 -0.04 | -0.01 0.00 0.03 | 0.00 0.01 | 1.98 1.97", "In4 | 2.54 2.90 0.04 | 0.01 0.00 -0.03 | 0.00 0.01 | 1.98 1.97", "O7 | -1.35 -4.04 1.40 | 0.00 -0.08 0.01 | 0.00 0.01 | -1.30 -1.31"]}, "curves_in_HSE06": {"columns": "x | Q in u½Å | the cell's energy in eV above its own minimum, of Ag_In(+2) | of Ag_In(+1). Brackets mark a point that the curve leaves out, as one charge's electrons are changing their state there or before it, and a dash one that wasn't obtained.", "points": ["-1.39 | -2.73 | 2.651 | –", "-1.08 | -2.13 | 1.443 | –", "-0.76 | -1.50 | 0.640 | –", "-0.43 | -0.84 | 0.179 | (1.145)", "0.00 | 0.00 | 0.000 | 0.755", "0.25 | 0.49 | 0.050 | 0.405", "0.50 | 0.99 | 0.187 | 0.172", "0.75 | 1.48 | 0.391 | 0.041", "1.00 | 1.97 | 0.642 | 0.000", "1.46 | 2.87 | (1.148) | 0.122", "2.03 | 3.99 | (1.702) | 0.566", "2.67 | 5.26 | – | 1.325", "3.67 | 7.24 | – | 2.440"]}, "host_crystal": {"primitive_cell_Å": ["5.0785 5.0785 5.0785", "5.0785 -5.0785 -5.0785", "-5.0785 5.0785 -5.0785"], "supercell_matrix": [[-1, 1, 0], [-1, -1, -2], [-1, -2, -1]], "nearest_image_Å": 14.4, "means_over_directions_in_r²SCAN": {"optical_permittivity": 4.31, "static_permittivity": 10.5, "mean_longitudinal_optical_phonon_meV": 70}, "masses_of_one_band_and_valley_in_HSE06": {"electron": {"density_of_states": 0.22, "harmonic_mean": 0.22}, "hole": {"density_of_states": 5.0, "harmonic_mean": 4.4}}}, "notes_on_the_results": {"notes_with_values_in_HSE06_unless_they_name_another_method": ["At the other charge's structure Ag_In(+2) has a lower electronic state than the one whose values are given: by 0.07 eV in HSE06 (net spin 0 μB), 0.21 eV in DD-r²SCAN (net spin 0 μB) and 0.29 eV in HISS (net spin 0 μB).", "In r²SCAN the carrier changes its orbital on the defect between the minima. The curves keep to one orbital, so barriers beyond that change are less sure.", "With no defect, this host traps two holes in HSE06 as an O–O bond, and this level is little deeper than that, if at all. "]}, "run_times": ["HSE06 relaxation and search for lower electronic states in our DFT code, 3 runs (160 atoms): 24 to 34 s each on one H100.", "HSE06 in our DFT code: both charges' relaxations, the points of both curves, and the searches for lower electronic states (160 atoms): 245 s on one H100.", "HSE06 relaxation of the perfect supercell, and band edges in the primitive cell, in our DFT code (160 atoms): 18 s on one H200.", "HSE06 electron–phonon couplings with the band edges in our DFT code (160 atoms): 246 s on one H100.", "DD-r²SCAN in our DFT code: both charges' relaxations, the points of both curves, and the searches for lower electronic states (160 atoms): 312 s on one H100.", "DD-r²SCAN relaxation of the perfect supercell, and band edges in the primitive cell, in our DFT code (160 atoms): 17 s on one H100.", "HISS in our DFT code: both charges' relaxations, the points of both curves, and the searches for lower electronic states (160 atoms): 307 s on one H100.", "HISS relaxation of the perfect supercell, and band edges in the primitive cell, in our DFT code (160 atoms): 38 s on one H200.", "r²SCAN in our DFT code: both charges' relaxations, the points of both curves, and the searches for lower electronic states (160 atoms): 1,342 s on 32 vCPUs (AMD EPYC 9755).", "r²SCAN relaxation of the perfect supercell, and band edges in the primitive cell, in our DFT code (160 atoms): 28 s on 32 vCPUs (AMD EPYC)."]}